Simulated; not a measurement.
{"formula": "Mg8Rh2Pd", "space_group": "C2/m", "property": "optical response and colour of a metal", "method": {"name": "r²SCAN", "program": "dft", "known_error": "In our tests on 21 metals, its reflectance near 633 nm missed the measured one by 4 percentage points in the median, but by 19 to 28 in copper, TiN and AuAl₂, and in an earlier test by 38 in VN."}, "notes": ["The spectrum is that of independent particles, without local fields or spin–orbit coupling. The free electrons' damping isn't calculated, but taken as 0.1 eV. The transitions between bands are smeared by 0.1 eV, and their lifetimes, which would smooth peaks and dips, are left out.", "A reflectance is a flat surface's at normal incidence, and the colour is that of its mirror reflection in daylight. They and ε are means over polarisations. The film is free-standing and has that mean ε, and the sunlight is AM1.5G. The sphere is far smaller than the wavelength, and a value for a range is a mean over photon energy.", "The lowest plasmon is taken as the first energy at which ε₁ rises through zero with an ε₂ under 2, or under 5 if that zero is sharp. The strongest peak of energy loss can lie far higher. Over 8 eV ε₁ often grazes zero, so the plasmon can be many eV wide, and another zero could have counted. Its energy hasn't been tested against measurement."], "values": {"unscreened_plasma_energy_of_free_electrons_eV": 4.97, "least_unscreened_plasma_energy_over_polarisations_eV": 4.71, "polarisation_of_plasmon_and_onset": "none, as they are those of the mean ε", "lowest_plasmon_eV": 12.71, "interband_onset_eV": null, "reflectance_percent": {"450 nm": 55, "550 nm": 54, "633 nm": 57, "650 nm": 58}, "permittivity_at_633_nm": {"ε1": -5.4, "ε2": 13}, "interband_ε2": {"0.5 eV": 59, "0.75 eV": 57, "1 eV": 33, "1.25 eV": 22, "1.5 eV": 16, "2 eV": 13, "3 eV": 11, "5 eV": 3.9}, "plasmonic_quality_−ε1/ε2_at_633_nm": 0.41, "colour_CIELAB": {"L*": 79, "a*": 2, "b*": 0, "C*": 2}, "sunlight_absorbed_by_an_opaque_piece_percent": 34, "daylight_through_a_10_nm_film_percent": 31, "width_of_hyperbolic_range_eV": 0.0, "absorption_of_a_small_sphere_in_water_um2_per_um3": {"400 to 700 nm": 20, "700 to 1350 nm": 5.4}, "mean_interband_ε2_from_800_to_2500_nm": 37}, "structure": {"cell": {"a": 13.941, "b": 4.493, "c": 6.922, "beta": 116.86}, "sites": [["Mg", "4i", 0.1179, 0, 0.4491], ["Mg", "4i", 0.1755, 0, 0.9174], ["Mg", "4i", 0.3474, 0, 0.7876], ["Mg", "4i", 0.4621, 0, 0.2724], ["Rh", "4i", 0.2883, 0, 0.3495], ["Pd", "2a", 0, 0, 0]], "relaxed_in": "r²SCAN", "starting_structure": "a calculated one from the Alexandria database"}, "ground_state": {"method": "r²SCAN", "program": "dft", "energy_above_hull_meV_per_atom": 24, "magnetic_order": "none"}, "notes_on_the_results": {"notes": ["The free electrons' plasma energy is 4.97 eV (5.1 at 45° from a, 5.0 along b and 4.7 at 18° from c). With the transitions between bands, the lowest plasmon lies at 12.71 eV, where the mean ε₁ rises through zero and ε₂, with the free electrons' part, is 0.80.", "The mean ε₂ of the transitions between bands is already over 1 at 0.3 eV, the lowest energy that is looked at, so no onset is given. A clear window, in which it stays under 1 just above the plasmon, is looked for only where the plasmon lies under 5 eV.", "At 633 nm, depending on the polarisation, the reflectance runs from 51 to 60%, a contrast of 9 points.", "The absorption of a small sphere of it in water has no strong, clear peak between 0.5 and 5 eV, but rises to 130 μm² per μm³ by 5 eV. The sphere's plasmon needs ε₁ near −3.5 and a small ε₂."]}, "run_times": {"this_property": ["r²SCAN single point with independent-particle optics (11 atoms, 320 k-points, 80-point k-mesh for the optics, 141 bands, k·p interpolation between the k-points): 34 s on 16 vCPUs (AMD EPYC)."]}}